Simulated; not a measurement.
{"formula": "Y4BSe2S", "space_group": "I-4m2", "property": "orbital make-up of the electronic states", "method": {"name": "r²SCAN, with Löwdin's projections of the states", "program": "our DFT code", "known_error": "In our tests on 61 crystals, our DFT code and VASP agreed within 0.05 eV on a centre and 1 point on a share nine times in ten, but another choice of orbitals often changes a share by 10 to 60% of itself, and typically moves a centre by 0.1 eV, or by 0.3 for an early metal's d and 0.7 for a metal's p."}, "notes": ["Our DFT code projects the states on free atoms' orbitals, made orthogonal by Löwdin's method, and our own script averages over energy, so counts and shares are approximate.", "A shell's centre is the mean energy of the middle 80% of its filled states, over all its element's atoms, and its marks are the means around their 10% and 90% points. Its count includes its share of the bonds, so a formally empty shell has one too.", "Energies are from the Fermi level, and states are counted down to −17 eV. A shell may have gaps between its marks, so its centre is a mean and needn't be a level. Weight in a distant band can pull a mark far out, and the centre too.", "Densities of states are of both spins, and are converged to about 5%, except beside narrow peaks and in dips. Those at the Fermi level are averaged over about 0.1 eV, so beside a steep edge they take in its tail.", "The rest of the states lies in shells that aren't named, such as most elements' outer s, or in no orbital, as between the atoms. Most metals' empty p shells aren't projected on, so their neighbours' counts and shares take in part of that weight.", "The d shell of Y is wide enough to take in part of the neighbours' states, so its weight in the filled states and at the Fermi level can be too high.", "These states are calculated without spin–orbit coupling, which would split Se 4p."], "structure": {"cell": {"a": 5.625, "c": 11.286}, "sites": [["Y", "4e", 0, 0, 0.2262], ["Y", "4f", 0, 0.5, 0.5044], ["B", "2a", 0, 0, 0], ["Se", "2b", 0, 0, 0.5], ["Se", "2c", 0, 0.5, 0.25], ["S", "2d", 0, 0.5, 0.75]], "relaxed_in": "r²SCAN", "starting_structure": "a calculated one from the Alexandria database"}, "values": {"filled_shells": {"Y 4d": {"electrons_per_atom": 2.0, "centre_eV": null, "lower_mark_eV": null, "upper_mark_eV": -0.7}, "B 2p": {"electrons_per_atom": 2.6, "centre_eV": -1.18, "lower_mark_eV": -2.0, "upper_mark_eV": -0.6}, "Se 4p": {"electrons_per_atom": 4.6, "centre_eV": -4.76, "lower_mark_eV": -6.0, "upper_mark_eV": -3.8}, "S 3p": {"electrons_per_atom": 4.7, "centre_eV": -5.14, "lower_mark_eV": -6.1, "upper_mark_eV": -4.1}}, "states_at_the_fermi_level_per_eV_per_atom": 0.24, "mean_states_per_eV_per_atom_in_ranges_from_the_fermi_level": {"−1.5 to 0 eV": 0.53, "−0.3 to 0 eV": 0.21, "0 to 0.3 eV": 0.29, "0 to 1.5 eV": 0.39}, "shares_at_the_fermi_level_percent": {"Y 4d": 75, "B 2p": 13, "Se 4p": 5, "S 3p": 2, "the rest": 6}, "states_at_the_fermi_level_per_eV_per_atom_of_its_element": {"Y 4d": 0.36, "B 2p": 0.25, "Se 4p": 0.046, "S 3p": 0.036}}, "ground_state": {"method": "r²SCAN", "program": "our DFT code", "energy_above_hull_meV_per_atom": 56, "magnetic_order": "none"}, "notes_on_the_results": {"notes": ["Part of Y 4d lies far down, among the s bands, which pull its lower mark down to −9.5 eV, and can pull its centre too, which comes out at −3.33 eV, so neither is given as a value.", "Within 1.5 eV of the Fermi level the density of states, per eV and atom and averaged over about 0.1 eV, is highest (1.20) at −1.20 eV. It stays above half of that from −1.53 to −0.93 eV, which reaches beyond those 1.5 eV. Within 1.5 eV of the Fermi level it is lowest (0.19) at −0.25 eV."]}, "run_times": {"this_property": ["Our DFT code, r²SCAN single point with density of states (8 atoms, 7×7×7 k-mesh, 13×13×13 k-mesh for the density of states): 24 s on 16 vCPUs (AMD EPYC)."]}}